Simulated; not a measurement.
{"formula": "Ba2Bi2O5", "space_group": "P2_1/c", "property": "point defect", "of": {"defect": "Cl on O's site", "site": ["O", "2a", 0, 0, 0]}, "method": {"name": "r²SCAN supercell at one k-point, searched from several starting structures in PBEsol, relaxed in VASP, given its energies by single points in our DFT code, corrected for its size, and set against HSE06's band edges, with VASP's changes of energy in a larger supercell of 108 atoms", "program": "VASP 6.6.1 for the supercells' structures, with our DFT code for their energies, our DFT code for the band edges and the permittivity, and pydefect 0.10.1 for the correction", "known_error": "Twenty donors' levels were 0.15 eV from measured ones on average, but the seven deeper than 0.1 eV were 0.4 off and the worst 1.4; formation energies were 0.5 eV off for Schottky and Frenkel pairs, nearly all in halides, and a like calculation of neutral oxygen vacancies was 0.8 eV off; those tests had no larger supercell. All those tests but the oxygen vacancies' had VASP's energies for the supercells, and not our DFT code's. The cells weren't relaxed again in our DFT code, which would usually change the energies only slightly."}, "notes": ["Only the nearest neighbours are listed, so longer bonds may be left out. An element's sites are numbered in the order in which the structure lists them. In such a compound of Bi, HSE06's gap may be too wide as well as too narrow, and the levels' depths err with it. The edges' error also passes into the formation energies of charged states, and of those with a shallow or localised carrier.", "The remaining notes are on the crystal's structure and ground state.", "With spin–orbit coupling a gap in r²SCAN is usually too narrow, so it needn't be nearer the real one than the gap without."], "caution": "Some of these results are doubtful; see the notes after them.", "values": {"host_band_gap_eV": 2.94, "stable_charges": null, "transition_levels": [{"charges": "+1/0", "above_valence_band_eV": null, "below_conduction_band_eV": null}], "formation_energy_with_fermi_level_at_valence_band_top_eV": {"+1": -0.38, "0": null}, "formation_energy_with_fermi_level_in_mid_gap_eV": 1.09, "growth_for_these_energies": {"favours_the_defect": "most", "chemical_potentials_from_elements_at_0_K_eV": {"Cl": -3.01, "O": -2.43}, "in_equilibrium_with": ["elemental Bi", "solid BaBiO₂Cl from the Materials Project", "solid Ba₃BiO₃Cl₃ from the Materials Project"]}}, "structure": {"cell": {"a": 7.415, "b": 7.543, "c": 6.167, "beta": 100.4}, "sites": [["Ba", "4e", 0.3664, 0.0759, 0.2243], ["Bi", "4e", 0.1293, 0.6199, 0.2298], ["O", "2a", 0, 0, 0], ["O", "4e", 0.3089, 0.7313, 0.961], ["O", "4e", 0.3138, 0.0874, 0.7567]], "relaxed_in": "r²SCAN", "starting_structure": "a calculated one from the Materials Project"}, "ground_state": {"method": "r²SCAN", "program": "our DFT code", "energy_above_hull_meV_per_atom": 0, "magnetic_order": "none"}, "notes_on_the_results": {"notes": ["Charges from +1 to −1 were calculated, in a supercell of 54 atoms whose images lie 9.7 Å apart. There, at one mean-value k-point, away from Γ, VASP relaxed 27 defect structures with PBEsol, and then, with r²SCAN, the best at each charge that the defect held. A relaxation stops, often at its first step in the second functional, once it is predicted to gain under 4 meV more in the first or 8 meV in the second, and that gain is counted. One that runs out of steps may have up to 50 meV left. The size correction (after Kumagai and Oba) uses a static permittivity of 16 to 69 by axis. Each of three sites of O had its own search through the charges. The numbers here are for the site O1, on which the defect costs least in PBEsol at a charge of +1.", "Aligned by the mean electrostatic potential, HSE06's valence-band top lies 0.47 eV below r²SCAN's, and its conduction-band bottom 0.16 eV above r²SCAN's, whose gap is 2.31 eV with the supercell's settings. These values leave out spin–orbit coupling, which narrows the ground state's gap by 0.12 eV. Unless it is said below, a deep level stays put while those edges move, so its depth changes by that edge's shift.", "The formation energies and levels are from single points in our DFT code with r²SCAN, at the same k-point, on the structures that VASP relaxed: the perfect cell's and the defect's at charges of +1, 0 and −1. The elements' energies are our DFT code's too, as the chemical potentials are. The structures, the spins, the orbitals that decide which states count, the trapped electron's binding and the changes in the larger supercell are VASP's. So are r²SCAN's own gap and band edges above. Any other structure's energy is VASP's, plus the two codes' difference at the nearest of those charges.", "With r²SCAN, VASP also relaxed the states that are stable or nearly so in a larger supercell, of 108 atoms whose images lie 12.9 Å apart, and corrected them likewise. That changed their energies by −0.08 eV at +1 and +0.22 eV at −1. The results include those changes, while the structures and any other state's energy are the first cell's. Counting from the valence-band top, the first cell alone gave (+1/−1) unsettled at 2.47 eV.", "The level (+1/0) isn't settled: at a charge of 0, the search for a trapped electron found only one that has at most a quarter of its orbital on any one atom, and whose depth this method can't give. Such a carrier can still be a small polaron that one atom shares with its neighbours. By r²SCAN or r²SCAN+rVV10, with the self-interaction taken out, most that we examined had over two thirds of their orbital on seven atoms. Whatever that state's energy, the charges +1 and −1 cross 2.62 eV above the valence-band top and 0.31 eV below the conduction-band bottom, so the donor level is at least that deep.", "At a charge of +1, it has 4 Bi at 2.73 to 3.30 Å, 2 Ba at 3.06 Å and 4 O at 3.18 to 3.24 Å, where O had 4 Bi at 2.26 to 3.26 Å, 2 Ba at 2.87 Å and 4 O at 3.06 to 3.10 Å. At a charge of −1, it has 4 Bi at 2.83 to 3.25 Å, 2 Ba at 3.03 Å and 4 O at 3.07 to 3.22 Å, where O had 4 Bi at 2.26 to 3.26 Å, 2 Ba at 2.87 Å and 4 O at 3.06 to 3.10 Å.", "The levels on the other sites are only for information, and are from r²SCAN's energies in the first supercell, counted from HSE06's valence-band top. On O3 it costs 0.15 eV more in mid-gap, and has (+1/0) at 2.50 eV; (0/−1) unsettled at 2.62 eV. On O2 it costs 0.72 eV more in mid-gap, and has (+1/0) at 2.26 eV; (0/−1) at 2.41 eV.", "These further numbers aren't settled. A state at a charge of 0 isn't counted, since a carrier might trap itself more deeply. If it is counted, then by r²SCAN's own states, at +1, 0 and −1, the metastable (+1/0) lies 0.18 eV below the conduction-band bottom. At a charge of 0 the search for a trapped electron found one that is bound by 0.47 eV, but only 24% of it lies on its leading atom. The distortion that traps the electron costs 0.77 eV, so that its light would peak at 1.70 eV.", "Whether a charge more negative than 0 is stable isn't known, since that turns on an energy that this method can't give.", "These numbers aren't settled, and are only for information. The charges that came out stable are +1 and −1. With the Fermi level at the valence-band top, the formation energy came out at 2.55 eV or less at a charge of 0 and 4.87 eV at −1. A bound isn't a run's energy, but that of the next charge with a weakly bound carrier added. Counted from the valence-band top, the runs put the level (+1/−1) at 2.62 eV.", "Cl₂ and O₂ are taken as no richer than at 1000 K and 1 bar, and all else is at 0 K. With the Fermi level less than 0.38 eV above the valence-band top its energy is below zero, so it would form until it had pushed the Fermi level back.", "The remaining notes are on the crystal's structure and ground state.", "Learned potentials relaxed some other structures of this formula and put them higher, and DFT didn't calculate them, so one may still be lower.", "Without spin–orbit coupling, a wide gap in r²SCAN of an oxide of Bi is typically within about 10% of the measured edge of absorption."]}, "run_times": {"this_property": ["Our DFT code, r²SCAN single point, 5 runs: from 12 s (18 atoms, 36 k-points) to 50 s (54 atoms, 1 k-point, spin-polarised) on 4 vCPUs, summing to 2.2 min.", "Our DFT code, HSE06 single point with band energies (18 atoms, 36 k-points, bands at 6 k-points): 2.6 min on 16 vCPUs (AMD EPYC).", "Our DFT code, r²SCAN single point with band energies (18 atoms, 60 k-points, bands at 4 k-points): 21 s on 4 vCPUs (AMD EPYC).", "Our DFT code, r²SCAN DFPT Γ-point phonons, permittivity and Born charges with their ground state (18 atoms, 48 k-points, further k-points of its own for the field's response): 74 s on 16 vCPUs (AMD EPYC).", "Our DFT code, r²SCAN DFPT Γ-point phonons with their ground state (18 atoms, 160 k-points): 1.9 min on 16 vCPUs (AMD EPYC).", "pydefect, finite-size charge corrections, 34 runs: 2 to 5 s each on 4 vCPUs (AMD EPYC), summing to 1.8 min.", "Its runs, timed or not, include those on the perfect crystal, and any on an element, but not those behind its hull of competing phases."]}}